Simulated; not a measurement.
{"step": "TiI4* → TiI3* + I*", "covered_by": "Ti*, 26 in the cell, or 19.0 a nm²", "face": "γ-TiAl(110)", "about": "Part of a network of reactions for the thermal atomic layer deposition of TiAl on itself. The slab was cut from the crystal at rev-vdW-DF2's lattice (a = 2.808, c = 4.064 Å), and is 8.4 Å thick, with its lowest 57% of atoms held and Al outermost. Its indices are those of the usual four-atom cell, whose a is √2 times that one. In rev-vdW-DF2 it had the lowest surface energy, by only 1 to 3%, of 8 endings of 5 low-index faces that aren't polar, each in its smallest cell, at chemical potentials midway between those of the film's equilibria with its two neighbouring solids. In rev-vdW-DF2's tests of this slab with Cl, CO and an adatom, a finer k-mesh than the energies' moved an energy of adsorption by up to 0.02 eV (1.3%), a wider cell (where the site was the same) by 0.02 eV (1.4%), and more held layers by 0.09 eV (6.0%), where the percentages are of those energies' mean size. The film is taken to be this form of the crystal, though it may grow in another, or be amorphous. The clean slab has no moment in rev-vdW-DF2, but r²SCAN+rVV10 has a magnetic state that is 5 meV an atom lower, which isn't used.", "method": "Plane-wave PAW DFT in our DFT code. rev-vdW-DF2 made the structures and vibrations, from starts that learned potentials proposed, and r²SCAN+rVV10, optB88-vdW and RPBE are single points on those structures. optB88-vdW is close kin to rev-vdW-DF2, so their agreement shows little. RPBE has no dispersion, so it binds large fragments too weakly, to the slab and to each other. A star marks what is adsorbed. Energies are electronic, with no zero-point energy unless they say so. PET-MAD ran with D3 dispersion. The slab is Al48Ti36, with its lowest 48 atoms held, in a cell of 1.37 nm² by 27.5 Å, with a dipole correction. Its k-mesh is 2×2 shifted for structures and 3×3 for energies, which are extrapolated from a Gaussian smearing of 0.2 eV. Each energy had a search for lower electronic states. rev-vdW-DF2's also tested for a magnet, and the other methods have spin only where it found one. In a bond or a structure the slab's atoms are marked (s) and the layer's (l), and z is from the slab's highest atom under the layer alone. Atoms count as bonded within 1.22 times the sum of their covalent radii plus 0.1 Å, and hollows of different stacking aren't told apart. Wavenumbers are with the slab held still, so by the reduced mass the stretch of a bond to one of its atoms is too low, by up to about half where that atom is much the lighter. The layer is held still too, so the stretch of a heavy atom's bond to one of its light atoms can be several times too low. The layer serves as the surface. Its atoms stay near their places in the lowest arrangement found in which all touch the slab, and none of the slab's moves by over about 1.8 Å. Each energy is taken against that layer alone. Whatever the equation names is added to the whole layer. Whether such a layer would form, or last at a process's temperature, isn't tested here. Each reactant and product is at its lowest found, in a cell of its own with the whole layer.", "the_layer_alone_in_rev-vdW-DF2": {"copies_by_their_bonds": {"Ti to 4 Al and 1 Ti": 12, "Ti to 1 Al": 10, "Ti to 2 Al": 4}, "contacts_of_bonding_length_between_copies": {"Ti–Ti": 82}}, "search": "The learned potential PET-MAD began 18 scans and 40 guesses with the bonds half made, and refined the lowest. DFT tried 1 of its lowest paths, and a lower one may exist. Moves between sites are taken to be faster than the step.", "known_errors": ["Against 15 barriers of small molecules on Ru, Rh, Ir and NiAl, derived from measurements (three are those of functionals that match molecular beams, one of them RPBE), the mean absolute error was 0.41 eV (46% of the mean size) in rev-vdW-DF2, 0.50 (55%) in r²SCAN+rVV10, 0.35 (39%) in optB88-vdW and 0.16 (18%) in RPBE. On average rev-vdW-DF2 put the 7 from the gas 0.56 eV (77%) too low, the 5 splittings on the surface 0.29 eV (31%) too low and the 3 recombinations 0.28 eV (22%) too high. In rev-vdW-DF2, 29 differences between them of over 0.2 eV (0.87 on average) were 58% off, and 86% had the right sign. So rev-vdW-DF2 missed our pass mark (0.2 eV and 25%, with differences under 50% off and 85% right in sign). RPBE met it. Trends between faces are barely tested. No measured case had a halogen, a precursor or a large ligand, or was on Mo or a silicide.", "In all 26 whole reactions that were checked against tabulated enthalpies (of metal halides, carbonyls and RuO₄), all four methods put the way from the gaseous precursor to the film too far uphill, by a mean 1.6 to 1.9 eV a molecule (47% to 57% of the mean size). Their spread doesn't show this error, and how it's shared among the steps is unknown.", "That check is of clean faces. Among spectators only two values were checked, water's binding among O on Ru and CO's barrier to burning among O on Rh (with 0.44 of a layer, against the measured 0.5), and the mean absolute error was 0.18 eV (20% of the mean size) in rev-vdW-DF2, 0.33 (37%) in r²SCAN+rVV10, 0.18 (21%) in optB88-vdW and 0.27 (30%) in RPBE. These are too few for a pass.", "A lower arrangement may exist. A fragment that is no step's reactant has seldom had such a start.", "Of 161 random states and tops on covered faces, a search twice as long from another seed found one lower by over 0.1 eV for 29 (18%), by 1.12 eV at most, and only a higher one for 25. It found one for 1 of the 2 that had none.", "In 14 random cases with no spin in the narrower cells, VASP's r²SCAN+rVV10 gave the saddles' heights over their two ends within 0.008 eV of this program's on average (1.0% of their mean size), and 0.04 eV at worst."], "outcome": "The top is a saddle that was converged on DFT's forces, with a negative curvature along its mode. DFT relaxations from its two sides gave the structures before and after it. Those could stop at 0.05 eV/Å, so either may be a shelf and no true minimum.", "top_above_the_reactants_eV": {"covered": {"rev-vdW-DF2": 0.04, "r²SCAN+rVV10": 0.05, "optB88-vdW": 0.02, "RPBE": -0.05, "range": "0.10 eV, of values near zero (0.03 eV without RPBE)"}, "clean": {"rev-vdW-DF2": 0.13, "r²SCAN+rVV10": 0.11, "optB88-vdW": 0.17, "RPBE": 0.22}}, "top_above_the_free_molecule_eV": {"covered": {"r²SCAN+rVV10": -8.79, "optB88-vdW": -8.05, "RPBE": -6.07, "signs": "agree"}, "clean": {"rev-vdW-DF2": -0.86, "r²SCAN+rVV10": -0.84, "optB88-vdW": -0.95, "RPBE": 0.05}}, "rise_of_the_top_from_the_clean_face_eV": {"r²SCAN+rVV10": -7.95, "optB88-vdW": -7.1, "RPBE": -6.12, "signs": "agree"}, "rates": {"about": "By transition-state theory, at kT/h over the highest in free energy of the top and the two sides, with no tunnelling, diffusion or count of equivalent paths. Where two fragments meet, a constant is per site, and is to be multiplied by both coverages. The adsorbate's atoms vibrate harmonically on a rigid slab, with imaginary modes and those under 50 cm⁻¹ raised to that, which understates the entropy of what is loosely bound. They leave out the layer's own vibrations and the entropy of its arrangements. The products apart have no energy here, so no rise to them is counted.", "°C": [200, 300, 400], "forward": {"rev-vdW-DF2_zero_point_change_to_the_top_eV": -0.01, "rev-vdW-DF2_prefactor_over_the_top_at_300_°C_per_s": "2.9e+12", "log10_rate_constant_per_s": {"rev-vdW-DF2": [12.1, 12.1, 12.2], "r²SCAN+rVV10": [12.0, 12.1, 12.1], "optB88-vdW": [12.4, 12.4, 12.4], "RPBE": [13.0, 13.0, 12.9], "range": [1.0, 0.9, 0.8], "range_without_RPBE": [0.4, 0.3, 0.3]}}}, "in_rev-vdW-DF2": {"apart": {"TiI4*": "Ti to 5 Ti; I to 5 Ti (×2); I to 3 Ti; I to 2 Ti"}, "along_the_path": {"before": {"eV_against_the_top_on_the_structures_mesh": -0.04, "parting_Ti1–I3_Å": 2.98, "bonded": "Ti to 5 Ti; I to 5 Ti (×2); I to 3 Ti; I to 2 Ti"}, "top": {"eV_against_the_top_on_the_structures_mesh": 0.0, "parting_Ti1–I3_Å": 3.24, "bonded": "Ti to 6 Ti; I to 3 Ti (×2); I to 5 Ti; I to 2 Ti"}, "after": {"eV_against_the_top_on_the_structures_mesh": -1.0, "parting_Ti1–I3_Å": 4.67, "bonded": "Ti to 6 Ti; I to 2 Ti (×2); I to 5 Ti; I to 3 Ti"}}, "at_the_top": {"bonds_to_the_slab_Å": {"Ti1–Ti(l)": [2.58, 2.7, 2.85, 2.89, 2.96, 3.39], "I2–Ti(l)": [2.88, 2.91, 3.3], "I3–Ti(l)": [2.96, 2.99, 3.0, 3.02, 3.02], "I4–Ti(l)": [2.91, 2.92, 3.03], "I5–Ti(l)": [2.85, 2.93]}, "own_bonds_Å": {"Ti1–I2": 2.92, "Ti1–I3": 3.24, "Ti1–I4": 3.06, "Ti1–I5": 3.01}, "bader_charge_e": "not given, as its basins were doubtful", "work_function_eV": {"the_layer_alone": 3.67, "with_it": 3.77}, "moment_of_the_cell_μB": 1.26, "wavenumbers_cm-1": "16i 40 48 51 60 68 73 82 85 87 96 104 130 157 175", "structure_Å": "Ti1 0.00 0.00 3.17; I2 -0.05 2.79 4.02; I3 0.02 -3.20 3.67; I4 2.57 -0.34 4.79; I5 -2.56 -0.38 4.71; Ti(l) -2.32 0.98 2.21; Ti(l) 2.09 -1.70 2.12; Ti(l) 2.60 1.06 2.23; Ti(l) 0.14 2.38 0.75; Ti(l) -2.06 -1.67 2.12; Ti(l) 0.18 -0.33 0.62; Ti(l) -1.88 3.88 2.08; Ti(l) 1.90 3.85 2.15; Ti(l) 0.17 -3.14 0.67; Ti(l) -1.97 -4.74 2.11; Ti(l) 2.23 -4.57 2.12; Ti(l) 4.49 -1.60 2.99"}}, "notes": ["TiI4* is bound differently on the clean face (I to 1 Al (×3)), so the two faces' values are of unlike states.", "On the clean face, the reactants are still whole on both sides of the saddle, so it only changes how they're bound. ", "The two faces' tops are bound in unlike ways, so their difference includes a change of path.", "Where a top lies below the reactants or the products, the barrier is only the rise to the higher of those."], "doubts": ["Some of these results are doubtful; see the notes after them."], "notes_on_the_results": {"doubts": ["TiI4* moves distant atoms of the slab or the layer by up to 0.73 Å, so its energy may include a change of the face itself.", "TiI4* has a moment, but r²SCAN+rVV10 would make the whole slab a magnet. So that method ran without spin, and its energy includes rev-vdW-DF2's change with spin, of -0.02 eV.", "In rev-vdW-DF2 1 of 2 starts of TiI4* didn't stay as they were. The lowest of those became TiI3* + I*, 1.26 eV above the given state, which may be short-lived.", "On PET-MAD 108 of 112 starts of TiI4* broke up, so it may split as it lands. Its state is only the lowest that stayed whole.", "TiI4* on the clean face has a moment, but r²SCAN+rVV10 would make the whole slab a magnet. So that method ran without spin, and its energy includes rev-vdW-DF2's change with spin, of -0.06 eV.", "TiI4* on the clean face has a moment in RPBE that differs from rev-vdW-DF2's by over 2 μB, so that energy may include the slab's own magnetism.", "The top moves distant atoms of the slab or the layer by up to 0.74 Å, so its energy may include a change of the face itself.", "The top has a moment, but r²SCAN+rVV10 would make the whole slab a magnet. So that method ran without spin, and its energy includes rev-vdW-DF2's change with spin, of -0.04 eV.", "The clean face's top has a moment, but r²SCAN+rVV10 would make the whole slab a magnet. So that method ran without spin, and its energy includes rev-vdW-DF2's change with spin, of -0.08 eV.", "The clean face's top has a moment in RPBE that differs from rev-vdW-DF2's by over 2 μB, so that energy may include the slab's own magnetism."]}, "run_times": ["a search for a fragment's layers with the learned potential PET-MAD (112 atoms): 2,841 s on 16 vCPUs (AMD EPYC).", "anneals by molecular dynamics, and relaxations with a learned potential, and not DFT (110 atoms): 113 s on one shared H100.", "relaxations with a learned potential, and not DFT (110 atoms): 1 s on one shared H100.", "rev-vdW-DF2 relaxation of a slab in our DFT code, 2 runs (110 atoms): 153 to 293 s each on 16 vCPUs (AMD EPYC).", "rev-vdW-DF2 single point on a slab in our DFT code, with a search for lower electronic states, 4 runs (110 to 115 atoms): 72 to 600 s each on 16 vCPUs (AMD EPYC, Intel Xeon).", "a search for a fragment's poses with the learned potential PET-MAD (115 atoms): 2,833 s on 16 vCPUs (Intel Xeon).", "a search for a step's saddles with the learned potential PET-MAD (115 atoms): 985 s on 16 vCPUs (Intel Xeon).", "rev-vdW-DF2 search for a saddle and its ends in our DFT code, with the learned potential PET-MAD choosing the steps (115 atoms): 4,398 s on 16 vCPUs (Intel Xeon).", "r²SCAN+rVV10 single point on a slab in our DFT code, with a search for lower electronic states, 2 runs (110 to 115 atoms): 227 to 263 s each on 16 vCPUs (AMD EPYC).", "optB88-vdW single point on a slab in our DFT code, with a search for lower electronic states (110 atoms): 69 s on 16 vCPUs (AMD EPYC).", "RPBE single point on a slab in our DFT code, with a search for lower electronic states (110 atoms): 75 s on 16 vCPUs (AMD EPYC).", "rev-vdW-DF2 single point on a slab in our DFT code, with a search for lower electronic states (115 atoms): 331 s on 32 vCPUs (AMD EPYC).", "optB88-vdW single point on a slab in our DFT code, with a search for lower electronic states (115 atoms): 609 s on 32 vCPUs (Intel Xeon).", "RPBE single point on a slab in our DFT code, with a search for lower electronic states (115 atoms): 252 s on 32 vCPUs (AMD EPYC).", "rev-vdW-DF2 force constants of an adsorbate by finite differences in our DFT code (115 atoms): 3,483 s on 16 vCPUs (Intel Xeon)."]}